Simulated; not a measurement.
{"material": "amorphous SiO₂/largely crystalline HfO₂ with an oxide layer of 75% Sc and 25% C", "family": "dipole layers between amorphous silica and largely crystalline hafnia", "design": {"dopant": "Sc", "codopant": "C", "share": 25}, "added_cations_1e14_per_cm2": {"C": 1.81, "Sc": 5.44}, "method": "Learned potentials made this structure. NEP89 quenched the two films, and PET-MAD relaxed them, and then, with every mass set to 25 u, melted the middle of the stack at 5000 K, held it at 3200 K for 4.5 ps, cooled it to 1400 K in 9 ps and then to 100 K, and relaxed it. r²SCAN at 500 eV (PAW, Γ point, dipole correction) then relaxed it for up to 12 steps, towards 0.12 eV/Å. Atoms tagged 0 stayed where the potentials put them, and those tagged 2 moved as one body. The undoped stacks' and crystalline oxides' values were calculated beforehand in the DFT code, with the same PAW files. A threshold shift is the vacuum step of a blank, which is the same stack with a layer of HfO₂, less this stack's. In trials with C alone, no chain of bonds joined the silica to the hafnia in 12 of 16 cells. The shift of such a cell is that of two separate faces with the oxide between them, and not of a bonded gate stack. About half of the carbon was free CO₂.", "check_against_measurements": "This method missed its check: for six elements, differences between mean shifts were 0.32 V off, where 0.25 was allowed and predicting no change gives 0.44. That supports a large change's direction, and not its size. The other quantities are unchecked. No measured shift was compared for C. Measured with Sc alone, in other stacks: −0.05 V for a whole film of its oxide, with fixed charge taken out (Adachi et al., ECS Transactions 11(4), 157, 2007).", "limits": "There is no silicon channel, gate metal or fixed charge, and the layer was put at the interface by hand. The potentials have no explicit long-range electrostatics. PET-MAD's energies favour large dipoles more than r²SCAN's do, so it probably exaggerates differences between layers. The slab's free faces can set its gap. The melt's height is fixed by an assumed volume for each oxide, which the added thickness mostly repeats.", "note": "This is one small glass. Its step scatters from glass to glass by 0.6 to 1.2 V, depending on the layer, so only the mean of many is a prediction. A state's shares are as the DFT code divides it among the atoms, and another division would give other shares.", "zero_of_the_shifts": "The blank only adds HfO₂ to HfO₂, which should shift nothing, yet its vacuum step lies 0.26 ± 0.05 V from that of the stack with no layer, for an unknown cause. So the zero of these shifts is unsure by about that much, and those from the blank were mostly more negative than the measured ones. This layer's mean shift is negative from the blank and positive from the stack with no layer, so the calculation doesn't show which way it moves a threshold.", "threshold_shift_of_all_cells_V": {"mean": -0.112, "standard_error": 0.085, "cells": 128, "mean_from_the_stack_with_no_layer": 0.152}, "r2SCAN": {"vacuum_step_hafnia_less_silica_eV": -1.99, "slab_gap_eV": 3.631, "highest_filled_state_shares": {"O": 0.95, "Si": 0.02, "Hf": 0.0, "Sc": 0.03, "C": 0.0}, "lowest_empty_state_shares": {"O": 0.39, "Si": 0.0, "Hf": 0.6, "Sc": 0.0, "C": 0.0}, "threshold_shift_V": 0.983, "largest_force_left_eV_per_angstrom": 0.099, "dopants": {"C": {"effective_coordination_number": 2.44, "oxygen_bond_angstrom": 1.22, "share_of_its_oxygens_on_Si": 0.0, "share_of_its_oxygens_on_Hf": 0.2}, "Sc": {"effective_coordination_number": 4.09, "oxygen_bond_angstrom": 2.036, "share_of_its_oxygens_on_Si": 0.64, "share_of_its_oxygens_on_Hf": 0.32}}, "Si_O_Si_bridges": 40, "oxygens_on_one_Si": 16, "O_O_bonds": 0}, "structure_from_the_learned_potentials": {"cell_angstrom": [10.5, 10.5, 29.0], "elements": "O Si O Si O O O O O O Si O Si O O O O Si O Si O O O Si O O Si O O O O Si Si Si O O Si O Si O O O O O O O Si Si Si O Si O Si Si O Si O O O O Si O Si Si O O O O O O Si O O Hf O O Hf Hf Hf Hf O Hf O O Hf O Hf Hf Hf Hf O Hf O O O Hf O O Hf Hf O O O O O O O O O O O Hf Hf O O O O O Hf O Hf Hf O Hf Hf O O O Hf O O O O O O O Hf O O O O O O O Sc C Sc C O Sc O O Sc O O O O O O O Sc O O Sc O", "tags": "011100111010010010100100011001100000111000110001110100000111101111111011211212222112122221111221122112222122121211212221211211122221121111121211111111111111111111111", "positions_angstrom": [[3.092, 1.121, 7.535], [2.283, 7.761, 12.927], [5.422, 5.862, 9.51], [7.5, 8.408, 11.153], [2.183, 6.984, 5.744], [3.866, 6.94, 7.784], [1.649, 2.252, 9.486], [0.361, 6.435, 10.506], [4.347, 10.362, 10.449], [9.058, 6.115, 8.453], [2.848, 10.144, 10.892], [5.565, 9.463, 7.376], [1.804, 0.98, 8.5], [0.488, 4.441, 8.83], [3.583, 2.873, 5.721], [0.832, 9.074, 6.382], [7.053, 1.84, 10.189], [8.568, 6.41, 6.942], [1.913, 10.23, 9.559], [7.041, 9.083, 7.938], [3.903, 4.361, 8.018], [2.064, 6.16, 12.542], [1.005, 6.893, 8.055], [4.42, 4.039, 6.504], [9.868, 6.897, 6.053], [8.9, 8.456, 12.009], [8.467, 3.271, 15.135], [9.535, 0.22, 5.374], [8.294, 2.97, 8.003], [0.637, 0.976, 16.267], [7.097, 6.825, 11.204], [8.001, 0.454, 5.907], [0.483, 0.132, 6.109], [3.167, 1.306, 5.93], [6.786, 10.088, 5.169], [8.024, 4.979, 6.32], [3.284, 1.637, 13.125], [7.634, 4.452, 10.078], [9.562, 0.519, 16.336], [7.524, 7.674, 7.184], [7.779, 2.079, 5.728], [0.487, 0.898, 7.556], [7.324, 8.888, 9.539], [2.533, 3.448, 15.693], [7.997, 10.326, 7.436], [5.934, 3.531, 6.71], [3.774, 6.914, 6.14], [8.064, 2.941, 9.635], [0.527, 3.282, 9.965], [2.546, 8.678, 11.668], [7.532, 3.424, 6.652], [7.669, 4.415, 16.037], [3.947, 5.738, 8.891], [5.308, 9.598, 5.78], [4.627, 8.132, 5.428], [0.841, 7.464, 6.531], [4.285, 0.281, 5.362], [6.569, 9.449, 11.951], [1.554, 8.493, 16.509], [9.243, 10.44, 17.843], [1.868, 7.569, 15.28], [4.343, 5.45, 5.676], [0.053, 5.993, 8.968], [6.48, 5.436, 10.66], [9.579, 2.662, 10.237], [1.081, 4.074, 11.32], [7.562, 3.055, 13.826], [2.863, 5.726, 10.073], [6.515, 3.054, 18.901], [1.712, 0.873, 5.297], [1.626, 5.587, 11.072], [8.686, 1.864, 15.962], [3.781, 3.142, 21.824], [2.847, 4.78, 17.195], [1.104, 4.154, 17.794], [8.982, 8.388, 23.779], [9.192, 6.415, 19.654], [10.278, 3.137, 23.407], [2.367, 8.389, 22.306], [5.03, 3.137, 23.409], [6.502, 10.137, 22.017], [6.503, 9.964, 19.415], [3.534, 3.036, 18.037], [9.031, 6.636, 21.821], [1.198, 3.441, 19.63], [8.981, 1.39, 23.779], [10.278, 6.636, 23.407], [10.28, 10.136, 23.408], [7.615, 1.387, 22.303], [6.796, 4.829, 17.973], [10.196, 8.259, 19.82], [4.564, 2.989, 19.735], [9.012, 7.063, 15.378], [9.03, 10.136, 21.822], [3.732, 8.39, 23.782], [2.535, 1.442, 16.376], [10.304, 4.725, 20.185], [3.732, 4.894, 23.783], [2.366, 4.89, 22.307], [1.255, 8.053, 18.482], [2.76, 3.164, 13.172], [0.922, 4.888, 23.829], [3.732, 1.39, 23.782], [8.982, 4.889, 23.78], [1.253, 6.639, 22.018], [10.455, 6.58, 18.006], [9.032, 3.138, 21.821], [6.175, 8.386, 23.827], [5.095, 5.347, 16.672], [6.504, 3.137, 22.018], [1.225, 10.092, 18.997], [5.03, 10.136, 23.408], [9.832, 10.342, 19.731], [3.419, 0.19, 17.609], [6.174, 1.387, 23.83], [9.093, 9.795, 15.343], [1.253, 3.138, 22.02], [1.253, 10.139, 22.019], [7.616, 4.887, 22.304], [10.289, 1.928, 19.64], [2.365, 1.389, 22.308], [4.084, 6.833, 19.759], [7.691, 8.567, 20.205], [7.615, 8.388, 22.304], [3.274, 10.323, 19.532], [2.702, 4.709, 20.202], [2.551, 1.688, 20.187], [3.781, 10.139, 21.823], [5.029, 6.637, 23.407], [6.502, 6.637, 22.017], [3.782, 6.64, 21.823], [7.874, 1.088, 20.128], [7.689, 4.984, 20.212], [0.924, 8.388, 23.831], [7.798, 6.645, 18.001], [2.515, 8.271, 20.16], [8.554, 3.083, 19.715], [3.194, 7.786, 14.293], [8.84, 4.211, 18.109], [0.924, 1.387, 23.831], [5.241, 5.35, 14.456], [6.174, 4.886, 23.829], [4.884, 8.684, 19.54], [5.505, 1.848, 15.848], [1.503, 4.234, 14.205], [5.508, 5.934, 15.531], [7.607, 8.136, 16.58], [5.873, 0.838, 15.391], [6.22, 10.352, 14.91], [9.6, 5.444, 16.533], [9.986, 3.995, 14.929], [0.912, 8.016, 13.896], [5.729, 3.622, 13.374], [4.898, 1.755, 12.77], [5.035, 0.989, 19.751], [5.114, 5.166, 19.271], [5.704, 4.608, 11.793], [6.722, 9.557, 17.565], [6.117, 7.034, 15.628], [2.461, 0.747, 12.037], [5.922, 0.635, 11.272], [2.874, 6.661, 18.15], [3.104, 0.919, 14.585], [9.372, 8.396, 13.911], [1.726, 5.948, 15.555]]}, "structure_after_r2SCAN": {"cell_angstrom": [10.5, 10.5, 29.0], "elements": "O Si O Si O O O O O O Si O Si O O O O Si O Si O O O Si O O Si O O O O Si Si Si O O Si O Si O O O O O O O Si Si Si O Si O Si Si O Si O O O O Si O Si Si O O O O O O Si O O Hf O O Hf Hf Hf Hf O Hf O O Hf O Hf Hf Hf Hf O Hf O O O Hf O O Hf Hf O O O O O O O O O O O Hf Hf O O O O O Hf O Hf Hf O Hf Hf O O O Hf O O O O O O O Hf O O O O O O O Sc C Sc C O Sc O O Sc O O O O O O O Sc O O Sc O", "tags": "011100111010010010100100011001100000111000110001110100000111101111111011211212222112122221111221122112222122121211212221211211122221121111121211111111111111111111111", "positions_angstrom": [[3.092, 1.121, 7.535], [2.32, 7.76, 12.824], [5.442, 5.894, 9.452], [7.48, 8.39, 11.124], [2.183, 6.984, 5.744], [3.866, 6.94, 7.784], [1.65, 2.243, 9.503], [0.361, 6.441, 10.494], [4.372, 10.331, 10.375], [9.058, 6.115, 8.453], [2.878, 10.094, 10.814], [5.565, 9.463, 7.376], [1.804, 0.98, 8.5], [0.495, 4.439, 8.836], [3.583, 2.873, 5.721], [0.832, 9.074, 6.382], [7.064, 1.831, 10.171], [8.568, 6.41, 6.942], [1.907, 10.203, 9.514], [7.041, 9.083, 7.938], [3.903, 4.361, 8.018], [2.062, 6.142, 12.518], [1.005, 6.893, 8.055], [4.42, 4.039, 6.504], [9.868, 6.897, 6.053], [8.93, 8.477, 11.867], [8.447, 3.438, 14.916], [9.535, 0.22, 5.374], [8.294, 2.97, 8.003], [0.6, 1.16, 16.05], [7.084, 6.809, 11.199], [8.001, 0.454, 5.907], [0.483, 0.132, 6.109], [3.167, 1.306, 5.93], [6.786, 10.088, 5.169], [8.024, 4.979, 6.32], [3.286, 1.628, 13.013], [7.639, 4.45, 10.069], [9.527, 0.71, 16.135], [7.524, 7.674, 7.184], [7.779, 2.079, 5.728], [0.487, 0.898, 7.556], [7.273, 8.9, 9.536], [2.535, 3.615, 15.494], [7.997, 10.326, 7.436], [5.934, 3.531, 6.71], [3.774, 6.914, 6.14], [8.067, 2.94, 9.63], [0.519, 3.272, 9.963], [2.61, 8.597, 11.523], [7.532, 3.424, 6.652], [7.657, 4.602, 15.795], [3.947, 5.738, 8.891], [5.308, 9.598, 5.78], [4.627, 8.132, 5.428], [0.841, 7.464, 6.531], [4.285, 0.281, 5.362], [6.576, 9.416, 11.973], [1.484, 8.687, 16.304], [9.216, 10.681, 17.659], [1.822, 7.695, 15.139], [4.343, 5.45, 5.676], [0.051, 5.992, 8.958], [6.469, 5.433, 10.614], [9.575, 2.653, 10.24], [1.044, 4.086, 11.321], [7.529, 3.176, 13.628], [2.875, 5.71, 10.077], [6.52, 3.277, 18.689], [1.712, 0.873, 5.297], [1.619, 5.582, 11.041], [8.651, 2.046, 15.765], [3.809, 3.376, 21.604], [2.841, 4.969, 16.98], [1.099, 4.33, 17.588], [9.009, 8.622, 23.558], [9.156, 6.68, 19.424], [10.306, 3.371, 23.187], [2.395, 8.624, 22.086], [5.058, 3.372, 23.188], [6.53, 10.372, 21.796], [6.522, 10.172, 19.167], [3.534, 3.235, 17.834], [9.058, 6.871, 21.601], [1.185, 3.676, 19.437], [9.009, 1.624, 23.558], [10.306, 6.871, 23.186], [10.307, 10.371, 23.187], [7.643, 1.622, 22.083], [6.785, 5.033, 17.723], [10.205, 8.486, 19.619], [4.582, 3.189, 19.514], [9.019, 7.234, 15.191], [9.058, 10.37, 21.601], [3.76, 8.624, 23.562], [2.496, 1.63, 16.234], [10.277, 4.954, 19.944], [3.76, 5.128, 23.562], [2.394, 5.125, 22.087], [1.243, 8.259, 18.277], [2.754, 3.15, 13.012], [0.95, 5.122, 23.609], [3.76, 1.625, 23.561], [9.01, 5.123, 23.559], [1.281, 6.874, 21.798], [10.428, 6.791, 17.806], [9.06, 3.372, 21.6], [6.203, 8.621, 23.606], [5.057, 5.49, 16.443], [6.531, 3.371, 21.798], [1.23, 10.31, 18.776], [5.057, 10.371, 23.188], [9.845, 10.575, 19.519], [3.434, 0.378, 17.42], [6.202, 1.621, 23.609], [9.062, 9.975, 15.159], [1.28, 3.372, 21.799], [1.281, 10.374, 21.798], [7.644, 5.122, 22.083], [10.3, 2.158, 19.438], [2.393, 1.623, 22.087], [4.082, 7.043, 19.525], [7.711, 8.782, 19.978], [7.643, 8.622, 22.083], [3.284, 10.53, 19.328], [2.694, 4.961, 19.989], [2.576, 1.908, 19.978], [3.809, 10.373, 21.603], [5.057, 6.871, 23.187], [6.53, 6.871, 21.796], [3.809, 6.875, 21.602], [7.885, 1.309, 19.916], [7.691, 5.212, 19.991], [0.952, 8.622, 23.61], [7.751, 6.848, 17.781], [2.525, 8.487, 19.942], [8.552, 3.313, 19.488], [3.193, 7.842, 14.204], [8.83, 4.4, 17.862], [0.952, 1.621, 23.611], [5.146, 5.441, 14.229], [6.202, 5.121, 23.609], [4.898, 8.9, 19.334], [5.561, 1.938, 15.657], [1.49, 4.31, 13.98], [5.449, 6.048, 15.279], [7.542, 8.273, 16.304], [5.85, 0.892, 15.217], [6.127, 10.378, 14.741], [9.652, 5.603, 16.322], [9.975, 4.137, 14.711], [0.925, 8.106, 13.716], [5.651, 3.633, 13.258], [4.893, 1.727, 12.654], [5.054, 1.201, 19.511], [5.1, 5.386, 19.029], [5.61, 4.588, 11.666], [6.724, 9.7, 17.335], [6.075, 7.14, 15.351], [2.471, 0.656, 11.991], [5.944, 0.589, 11.211], [2.858, 6.87, 17.926], [3.111, 1.002, 14.509], [9.405, 8.562, 13.753], [1.617, 6.087, 15.422]]}, "run_times": ["melt and quench of 2 cells with the learned potential PET-MAD, 64 runs (165 atoms): 2,082 to 5,912 s each on 4 vCPUs (AMD EPYC, Intel Xeon).", "r²SCAN relaxation, 128 runs (165 atoms): 123 to 1,053 s each on 16 vCPUs (AMD EPYC, Intel Xeon).", "HSE06 single point, 4 runs (165 atoms): 531 to 640 s each on 16 vCPUs (AMD EPYC, Intel Xeon)."]}